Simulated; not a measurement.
{"material": "amorphous Zr₄₈La₂₆Si₁₄Ti₁₂ oxide", "nominal_atomic_percent": {"La": 9.06, "O": 65.16, "Si": 4.88, "Ti": 4.18, "Zr": 16.72}, "how_its_cells_were_made": "The learned potential PET-MAD-S 1.6 cooled 6 melts of about 100 atoms (starting temperature 3900 to 4300 K) at 85 to 95 K/ps, with its pressure corrected to DFT's, to 45% of their starting temperature, and then to 300 K in a few ps. VASP, in r²SCAN+rVV10 without spin, then relaxed each glass's atoms and volume at 0 K. Springs kept the hot anions from pairing. So fast a quench leaves more disorder than a real glass has, and the composition may really crystallise or unmix.", "cell": "Number 5 of 6. One cell's values scatter about the glass's.", "atoms_in_the_cell": {"La": 10, "O": 67, "Si": 5, "Ti": 4, "Zr": 17}, "structure": {"method": "A learned potential's quench, last relaxed in r²SCAN+rVV10 by our DFT code.", "cubic_cell_side_angstrom": 11.021, "positions_angstrom": {"La": [[5.43, 7.25, 6.34], [7.0, 3.4, 5.76], [1.09, 0.48, 8.67], [2.53, 10.06, 5.57], [1.39, 5.5, 1.46], [0.19, 1.38, 1.09], [4.72, 10.67, 1.75], [9.82, 9.02, 6.91], [1.68, 8.96, 0.47], [5.19, 10.87, 8.47]], "O": [[2.22, 8.38, 9.19], [7.73, 7.55, 7.57], [5.55, 1.45, 6.34], [10.67, 8.02, 1.42], [3.21, 6.05, 8.66], [7.83, 1.5, 4.46], [1.17, 3.23, 2.5], [4.92, 2.93, 4.2], [1.32, 5.46, 6.61], [4.64, 6.6, 3.45], [7.46, 5.7, 5.98], [10.79, 4.97, 8.73], [9.75, 5.21, 0.9], [9.83, 6.72, 5.8], [1.77, 4.05, 10.4], [5.42, 8.37, 8.57], [3.05, 10.9, 7.63], [1.12, 10.51, 2.07], [10.03, 0.45, 3.62], [7.29, 2.15, 1.85], [6.9, 10.76, 0.33], [5.05, 1.56, 10.99], [3.59, 4.33, 1.67], [2.14, 1.35, 10.65], [7.89, 4.14, 8.17], [3.99, 9.64, 10.68], [9.0, 8.36, 3.52], [2.91, 1.75, 5.31], [8.36, 8.38, 10.94], [9.01, 2.46, 6.79], [4.77, 0.22, 4.24], [5.87, 6.76, 10.44], [3.49, 6.97, 0.72], [7.62, 9.69, 8.91], [0.83, 6.72, 10.56], [10.83, 5.22, 3.71], [0.1, 2.84, 4.96], [1.93, 6.94, 3.2], [8.94, 1.26, 10.92], [8.17, 6.18, 9.64], [9.7, 2.92, 2.61], [5.62, 5.41, 8.0], [1.0, 8.05, 6.86], [6.86, 8.17, 4.77], [0.49, 8.77, 4.58], [3.35, 1.79, 2.06], [7.85, 3.4, 10.62], [1.29, 2.91, 7.97], [6.97, 1.46, 9.11], [5.23, 9.62, 6.33], [7.54, 6.65, 2.21], [0.29, 0.01, 6.33], [10.15, 7.45, 8.7], [4.55, 3.92, 9.68], [9.15, 10.39, 1.61], [0.0, 10.27, 10.45], [10.68, 2.59, 9.86], [5.79, 8.47, 1.59], [8.41, 10.53, 5.93], [9.62, 0.36, 8.5], [3.45, 9.08, 3.11], [7.86, 4.58, 3.72], [3.11, 7.62, 5.31], [7.02, 10.47, 3.02], [2.49, 4.42, 4.38], [6.28, 4.72, 0.95], [3.72, 3.91, 7.05]], "Si": [[10.92, 3.6, 3.52], [4.16, 4.76, 8.32], [0.66, 3.7, 9.26], [4.53, 1.59, 5.08], [3.36, 7.58, 3.67]], "Ti": [[7.15, 7.98, 9.27], [3.32, 3.3, 3.14], [6.92, 1.53, 0.01], [8.27, 0.89, 2.82]], "Zr": [[6.61, 4.8, 9.85], [8.25, 6.56, 4.29], [8.88, 5.85, 7.63], [6.6, 10.26, 5.07], [8.81, 2.29, 8.89], [0.89, 6.77, 5.09], [8.14, 4.22, 1.75], [4.02, 7.77, 9.91], [10.62, 9.5, 2.96], [7.72, 8.77, 1.9], [1.18, 6.79, 8.4], [1.96, 3.54, 6.09], [5.38, 6.47, 1.55], [9.8, 1.1, 5.58], [9.86, 6.87, 10.83], [3.43, 2.75, 0.16], [8.99, 10.4, 10.31]]}}, "density": {"method": "The volume that VASP's r²SCAN+rVV10 gave after the learned potential's quench.", "known_error": "It was 4% from the measured density (root mean square) in 45 oxide glasses and dense films.", "g_per_cm3": 5.39}, "thermal_conductivity": {"method": "Calculated by the harmonic theory of Allen and Feldman, in r²SCAN+rVV10 without spin, by our plane-wave PAW DFT code. That relaxed the cell's atoms again at its volume, to 0.003 eV/Å, and found its force constants by perturbation theory, at 500 eV and Γ. They were interpolated to 4×4×4 wavevectors, with the long-ranged forces of the Born charges. A mode's diffusivity sums its couplings to the others by the heat flux, and we gave that sum's delta function a Gaussian's standard deviation of 1.1 meV, which is four spacings of the lower half of the modes. The modes have Bose–Einstein statistics, and the structure is frozen at every temperature. Anharmonicity, the long free paths of sound waves, any electrons' heat and a film's interfaces are left out.", "known_error": "It usually reads low, and it failed its check on films. For about 55 bulk oxide glasses at room temperature, it gave a median 0.8 of the measured value, and 0.65 to 1.1 for eight in ten. About a quarter of those were measured as diffusivities, which we multiplied by our own heat capacities. For 19 oxide and nitride films the median was 0.8 too, but that range was 0.5 to 1.6, and it predicted the changes between one laboratory's films no better than assuming none. In–Zn and In–Ga–Zn oxides read 0.45 to 0.75, and no oxide of Hf or Zr could be checked. Other temperatures are nearly unchecked, and the cold values can be much lower still, as Si₃N₄'s was at 100 K.", "at_300_k_w_per_m_k": 0.864, "along_x_y_and_z_at_300_k_w_per_m_k": [0.855, 0.832, 0.905], "by_temperature_w_per_m_k": {"100 K": 0.426, "150 K": 0.595, "200 K": 0.717, "250 K": 0.803, "300 K": 0.864, "400 K": 0.939, "500 K": 0.98, "600 K": 1.01}}, "dielectric_response": {"method": "Perturbation theory in r²SCAN+rVV10 by our DFT code, on a shifted 2×2×2 mesh, with the ions' part from the harmonic modes at Γ. One soft mode can dominate that part in a cell.", "known_error": "These weren't themselves checked against measurements. In 356 oxide cells both constants were a median 2% above those of a method in VASP, whose static constant erred by about 25% against measured oxides. That one was 1.6 to 1.8 times too high for five of nine films with much La or Zr, and only 0.4 to 0.6 of the four highest measured constants, those of Nb₂O₅, SrTa₂O₆, LaLuO₃ and a bismuth borate.", "electronic_dielectric_constant": 4.36, "static_dielectric_constant": 22.5, "mean_born_charges_e": {"La": 4.29, "O": -2.44, "Si": 3.36, "Ti": 4.56, "Zr": 5.04}}, "run_times": ["r²SCAN+rVV10 relaxation, perturbation theory with a field and Allen–Feldman sums in our DFT code (103 atoms): 623 s on 16 vCPUs (AMD EPYC)."]}